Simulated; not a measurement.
{"formula": "BaSrYNbO6", "space_group": "P222", "property": "effective masses", "method": {"name": "r²SCAN without spin–orbit coupling or phonons, as the bare bands' conductivity masses, averaged over each edge's carriers at 300 K", "program": "The DFT code and BoltzTraP2 26.3.1", "known_error": "In our tests against HSE06 with spin–orbit coupling, r²SCAN's mean masses were 8% off for the electrons of 12 semiconductors and 13% off for the holes of nine, which were mostly too light."}, "notes": ["A carrier's mass is the harmonic mean over directions.", "The distance to the next band is the least at one k-point, among the states within 0.1 eV of the edge.", "The remaining notes are on the crystal's structure and ground state.", "In a wide-gap oxide of Ti, V, Nb, Ta, Mo or W, the gap in r²SCAN is typically 0 to 15% below the measured edge of absorption, by our tests."], "values": {"electron_mass_mₑ": 0.88, "electron_masses_by_direction_mₑ": {"along b": 0.62, "along a": 0.63, "along c": 4.5}, "electron_density_of_states_mass_mₑ": 2.3, "effective_density_of_conduction_states_at_300_K_per_cm3": 8.7e+19, "conduction_bottom_at": "Γ", "distance_to_the_next_conduction_band_eV": 0.0, "hole_mass_mₑ": 2.9, "hole_masses_by_direction_mₑ": {"along b": 2.4, "along a": 2.5, "along c": 5.0}, "hole_density_of_states_mass_mₑ": 3.8, "effective_density_of_valence_states_at_300_K_per_cm3": 1.8e+20, "valence_top_at": "Γ", "distance_to_the_next_valence_band_eV": 0.0}, "structure": {"cell": {"a": 8.38, "b": 8.38, "c": 8.344}, "sites": [["Ba", "1a", 0, 0, 0], ["Ba", "1b", 0.5, 0, 0], ["Ba", "1d", 0, 0, 0.5], ["Ba", "1h", 0.5, 0.5, 0.5], ["Sr", "1c", 0, 0.5, 0], ["Sr", "1e", 0.5, 0.5, 0], ["Sr", "1f", 0.5, 0, 0.5], ["Sr", "1g", 0, 0.5, 0.5], ["Y", "4u", 0.2507, 0.2516, 0.2505], ["Nb", "4u", 0.2497, 0.254, 0.7486], ["O", "4u", 0.0141, 0.2406, 0.7199], ["O", "4u", 0.2309, 0.4868, 0.7115], ["O", "4u", 0.2188, 0.2834, 0.9853], ["O", "4u", 0.2608, 0.0158, 0.7763], ["O", "4u", 0.2878, 0.2194, 0.515], ["O", "4u", 0.485, 0.2758, 0.7845]], "relaxed_in": "r²SCAN", "starting_structure": "a calculated one from the Materials Project"}, "ground_state": {"method": "r²SCAN", "program": "dft", "energy_above_hull_meV_per_atom": 14, "magnetic_order": "none"}, "run_times": {"this_property": ["r²SCAN single point with band energies, 6 runs (40 atoms, 3×3×3 k-mesh): from 24 s (bands at 26 k-points) to 4.5 min (bands at 320 k-points) on 16 vCPUs (AMD EPYC), summing to 15 min.", "BoltzTraP2, band interpolation and Boltzmann transport (40 atoms, 19 bands, 469 irreducible k-points): 15 s on 4 vCPUs (AMD EPYC).", "Together these used 4.0 vCPU-hours."]}}